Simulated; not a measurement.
{"formula": "ZnSnAsP", "space_group": "I2_12_12_1", "property": "point defect", "of": {"defect": "As vacancy"}, "method": {"name": "HSE06 supercell at one k-point, with the atoms held where r²SCAN left them after a search in PBEsol, and corrected for its size", "program": "VASP 6.6.1, with our DFT code for the band gap and the permittivities, and pydefect 0.10.1 for the correction", "known_error": "Seven anion vacancies' levels were 0.5 eV from measured ones on average."}, "notes": ["Charges from +3 to −1 were calculated, in a supercell of 48 atoms whose images lie 10.8 Å apart. There, at one mean-value k-point, away from Γ, VASP relaxed twelve defect structures with PBEsol, and then, with r²SCAN, the best at each charge that the defect held. A relaxation stops, often at its first step in the second functional, once it is predicted to gain under 4 meV more in the first or 8 meV in the second, and that gain is counted. One that runs out of steps may have up to 50 meV left. The size correction (after Kumagai and Oba) uses a static permittivity of 14.1 to 14.3 by axis."], "values": {"host_band_gap_eV": 1.14, "stable_charges": [1, 0, -1], "transition_levels": [{"charges": "+1/0", "above_valence_band_eV": 0.42, "below_conduction_band_eV": 0.72}, {"charges": "0/-1", "above_valence_band_eV": 0.69, "below_conduction_band_eV": 0.45}]}, "structure": {"cell": {"a": 5.737, "b": 5.766, "c": 11.557}, "sites": [["Zn", "4c", 0, 0.25, 0.1164], ["Sn", "4c", 0, 0.25, 0.6236], ["As", "4a", 0.779, 0, 0.25], ["P", "4b", 0.25, 0.0169, 0]], "relaxed_in": "r²SCAN", "starting_structure": "a calculated one, made by putting other elements into a structure from the Materials Project or the Crystallography Open Database and relaxing it with the learned potential PET-OMat"}, "ground_state": {"method": "r²SCAN", "program": "our DFT code", "energy_above_hull_meV_per_atom": 5, "magnetic_order": "none"}, "notes_on_the_results": {"notes": ["VASP then ran HSE06 on three of the defect's structures and on the perfect cell, with the atoms held. Those are the states that were stable in r²SCAN or might become so, and the hybrid hasn't tested any other charge. The valence-band top is the perfect cell's highest level, moved by r²SCAN's step from its k-point to the true top, and the gap of 1.1 eV is HSE06's by our DFT code. These values leave out spin–orbit coupling, which narrows the ground state's gap by 0.06 eV.", "As the Fermi level rises through the gap, the defect's charge goes from +1 to 0, then −1. (+1/0) lies 0.42 eV above the valence-band top and 0.72 eV below the conduction-band bottom. (0/−1) lies 0.69 eV above the valence-band top and 0.45 eV below the conduction-band bottom.", "Counting from the valence-band top, the study from r²SCAN's energies, in the same gap, has (0/−1) at 0.69 eV.", "At a charge of +1, its 2 nearest Zn (at first 2.46 Å away) move about 0.3 Å outwards, and its 2 nearest Sn (at first 2.60 Å away) move about 0.3 Å inwards. At a charge of 0, with one unpaired electron and 62% of the atoms' spin on two Sn and two P, its 2 nearest Zn (at first 2.46 Å away) move about 0.3 Å outwards, and its 2 nearest Sn (at first 2.60 Å away) move about 0.4 Å inwards. At a charge of −1, its 2 nearest Zn (at first 2.46 Å away) move about 0.2 Å outwards, and its 2 nearest Sn (at first 2.60 Å away) move about 0.45 Å inwards.", "The remaining notes are on the crystal's structure and ground state.", "At its size, the gap in r²SCAN is typically 20 to 40% too narrow, by our tests, and can be under half the real one."]}, "run_times": {"this_property": ["Our DFT code, r²SCAN single point (8 atoms, 48 k-points): 7 s on 4 vCPUs (AMD EPYC).", "Our DFT code, HSE06 single point with band energies (8 atoms, 75 k-points, bands at 1 k-point): 56 s on 16 vCPUs (AMD EPYC).", "Our DFT code, r²SCAN single point with band energies (8 atoms, 5×5×5 k-mesh, bands at 4 k-points): 12 s on 4 vCPUs (AMD EPYC).", "Our DFT code, r²SCAN DFPT Γ-point phonons, permittivity and Born charges with their ground state (8 atoms, 200 k-points, further k-points of its own for the field's response): 6.9 min on 16 vCPUs (AMD EPYC).", "pydefect, finite-size charge corrections, 13 runs: 2 to 3 s each on 4 vCPUs, summing to 32 s.", "Its runs, timed or not, include those on the perfect crystal, and the semilocal search for the defect's structures."]}}